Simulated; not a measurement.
{"formula": "Ag3Sb", "space_group": "Pmm2", "property": "surface energy and work function", "of": {"face": "(0 1 0)", "termination": "half a plane of AgSb, with 2 Ag at 2.34 Å beneath it as cut"}, "method": {"name": "r²SCAN on a slab", "program": "dft", "known_error": "In our r²SCAN tests, work functions were 0.2 eV too low on average and up to 0.7 (37 faces of 16 crystals), and five elements' mean surface energies within 21% of measurement; compounds' are untested."}, "notes": ["The surface stress is rough: in our test on one face of a metal, it went from 0.8 to 1.9 N/m with the mesh and the thickness.", "The cut leaves half of one plane on each side, and a face that ends in a whole plane can have very different values.", "The cut breaks 29.7 Ag–Sb (2.95 to 3.09 Å) and 23.7 Ag–Ag (2.89 to 3.26 Å) bonds per nm², for the two new faces together.", "The slab is bare and stoichiometric. A learned potential (PET-OMat) chose its cut and starting positions, from which r²SCAN relaxed it. A reconstruction may have been missed, and no other thickness was tried.", "The values leave out spin–orbit coupling.", "The remaining notes are on the crystal's structure and ground state.", "A real form can lie above another if it is made at high pressure or temperature. DFT can also misrank two forms, as r²SCAN puts rutile above anatase, and hcp Co above bcc."], "structure": {"cell": {"a": 3.261, "b": 4.681, "c": 5.165}, "sites": [["Ag", "1a", 0, 0, 0], ["Ag", "1b", 0, 0.5, 0.329], ["Ag", "1c", 0.5, 0, 0.4712], ["Sb", "1d", 0.5, 0.5, 0.82]], "relaxed_in": "r²SCAN", "starting_structure": "a calculated one from the Materials Project", "slab": {"atoms": 24, "thickness_A": 14.0, "surface_cell": {"a": 5.17, "b": 6.52, "gamma": 90.0}}}, "values": {"surface_energy_J_per_m2": 0.62, "work_function_eV": 4.81, "tensile_surface_stress_averaged_over_directions_N_per_m": 1.9, "outer_atoms_move_out_from_slab_middle_A": {"Ag": -0.32, "Sb": -0.05}}, "ground_state": {"method": "r²SCAN", "program": "dft", "energy_above_hull_meV_per_atom": 115, "magnetic_order": "none"}, "notes_on_the_results": {"notes": ["Another cut of this face gives 0.7 J/m², as the mean of its two sides.", "The remaining notes are on the crystal's structure and ground state.", "Another structure of this formula, a measured one (COD 1510041) in space group Pmmn, lies 70 meV per atom below the crystal."]}, "run_times": {"this_property": ["The learned potential PET-OMat, first guess at the structure, which DFT may not use (4 atoms): 6 s on 4 vCPUs (AMD EPYC).", "The learned potential PET-OMat, screening and relaxations of candidate slabs, 3 runs (at most 112 atoms): from 20 s (1 face) to 2.2 min (12 faces) on 16 vCPUs (AMD EPYC), summing to 2.9 min.", "r²SCAN relaxation in a fixed cell, 5 runs (cell with vacuum): from 19 s (12 atoms, 96 k-points, 4 steps) to 1.9 min (24 atoms, 48 k-points, 10 steps) on 16 vCPUs (Intel Xeon), summing to 4.8 min.", "r²SCAN single point, 7 runs: from 19 s (12 atoms, 204 k-points, cell with vacuum) to 1.8 min (24 atoms, 99 k-points, cell with vacuum) on 16 vCPUs (Intel Xeon), summing to 5.0 min.", "r²SCAN single point, 3 runs (4 atoms): from 30 s (2,618 k-points) to 48 s (2,592 k-points) on 4 vCPUs (Intel Xeon), summing to 1.8 min.", "Together these used 3.5 vCPU-hours.", "These runs were for 5 cuts of its faces together."]}}